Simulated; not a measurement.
{"formula": "Ba2In2Se5", "space_group": "Pbca", "property": "relaxed structure and ground state", "method": {"name": "r²SCAN+D4", "program": "dft", "in_general": "The crystal is relaxed with density functional theory in a plane-wave PAW code, using r²SCAN+D4, with spin. That is r²SCAN, a meta-GGA functional, with the D4 correction for dispersion forces. DFT starts from a learned potential's guess (PET-MAD or PET-OMat) where that lies near the starting structure, and from the starting structure too where the guess goes far. A few collinear magnetic orders are tried wherever a moment survives, and the relaxation keeps the starting symmetry unless such an order lowers it. All this is at 0 K, for perfectly ordered crystals, without zero-point energy, spin–orbit coupling or a Hubbard U. D4 adds an attraction between pairs of atoms, whose strength goes by their elements, their numbers of neighbours and their estimated charges, and a term for triples. For many elements the pairs' strength can change abruptly with the number of neighbours, which put steps of up to 40 meV per atom in the energies of their measured crystals as we scaled the cells. Such steps turned up with Be, Na, Mg, K, Ca, Cr, Mn, Fe, Co, Ni, Rb, Sr, Tc, Ru, Pd, In, Sn, Cs, Ba, Eu, Re, Os, Tl and Pb, though seldom with some of them. Smaller ones, of up to about 7 meV per atom, also turned up with some of the other elements, most often Mo and W."}, "notes": ["The dispersion term of r²SCAN+D4 can change abruptly with an atom's number of neighbours. As we scaled measured crystals' cells, this put steps of up to 8 meV per atom in the energies of some with In, and of up to 10 meV per atom in the energies of some with Ba. We didn't check this crystal or its elements' references for such a step. One could make its cell and energy wrong."], "values": {"volume_Å3_per_atom": 31.1, "density_g_per_cm3": 5.34, "formation_energy_eV_per_atom": -1.522, "band_gap_eV": 1.95, "least_direct_gap_eV": 1.95, "magnetic_order": "none"}, "structure": {"cell": {"a": 12.296, "b": 13.737, "c": 13.255}, "sites": [["Ba", "8c", 0.0046, 0.1922, 0.0296], ["Ba", "8c", 0.2498, 0.6898, 0.7458], ["In", "8c", 0.0599, 0.5511, 0.196], ["In", "8c", 0.2276, 0.0276, 0.4655], ["Se", "8c", 0.0025, 0.7266, 0.2177], ["Se", "8c", 0.068, 0.573, 0.8922], ["Se", "8c", 0.0898, 0.0256, 0.877], ["Se", "8c", 0.2347, 0.0428, 0.1454], ["Se", "8c", 0.2412, 0.2117, 0.4881]], "relaxed_in": "r²SCAN+D4", "starting_structure": "a measured one from the Crystallography Open Database", "before_relaxation": {"space_group": "Pbca", "cell": {"a": 12.225, "b": 13.657, "c": 13.182}, "sites": [["Ba", "8c", 0.0049, 0.1926, 0.0299], ["Ba", "8c", 0.2496, 0.6904, 0.744], ["In", "8c", 0.0602, 0.5511, 0.1957], ["In", "8c", 0.2281, 0.0267, 0.4651], ["Se", "8c", 0.0022, 0.7264, 0.2174], ["Se", "8c", 0.0675, 0.5734, 0.8928], ["Se", "8c", 0.0906, 0.0261, 0.876], ["Se", "8c", 0.2334, 0.0431, 0.1449], ["Se", "8c", 0.2403, 0.2113, 0.4874]]}}, "measured": ["Measured at an unlisted temperature: a = 12.225 Å, b = 13.657 Å and c = 13.182 Å (Eisenmann and Hofmann, Zeitschrift für anorganische und allgemeine Chemie 580, 151, 1990; COD 1539701). The relaxed volume is 1.7% larger. In the measured cell, the relaxed fractional coordinates put every atom within 0.03 Å of its measured place."], "notes_on_the_results": {"notes": ["Relaxed Ba₂In₂Se₅: space group Pbca, 72 atoms in the primitive cell, 31.10 Å³ per atom, 5.34 g/cm³", "Neighbours: Ba1 has 8 Se at 3.23 to 3.82 Å. Ba2 has 8 Se (7 at 3.27 to 3.49 and 1 at 3.91 Å) [1 more Se at 4.61 Å]. In1 and In2 have 4 Se at 2.53 to 2.64 Å [InSe₄, with angles of 95 to 128°]. Se1 and Se5 have 1 In at 2.53 to 2.55 Å and 4 Ba at 3.24 to 3.49 Å. Se2 has 2 In at 2.59 and 2.60 Å (106° apart) and 2 Ba at 3.37 and 3.50 Å. Se3 has 2 In at 2.64 Å (114° apart) and 3 Ba (1 at 3.23, 1 at 3.44 and 1 at 3.46 Å). Se4 has 2 In at 2.61 and 2.62 Å (95° apart) and 3 Ba (1 at 3.46, 1 at 3.82 and 1 at 3.91 Å). The shortest In–In distance is 3.84 Å.", "Formation energy: −1.522 eV per atom, from bcc Ba (space group Im-3m), fcc In (space group Fm-3m, not its usual form) and trigonal Se (space group P3_121).", "Magnetism: no moments survive from a start with parallel spins.", "Band gap (r²SCAN+D4): 1.95 eV, direct, at Γ."]}, "run_times": {"this_calculation": ["The learned potential PET-MAD, first guess at the structure, which DFT may not use (72 atoms): 16 s on 4 vCPUs (Intel Xeon).", "r²SCAN+D4 single point, 2 runs (72 atoms): 44 s (3×3×3 k-mesh) and 90 s (4 k-points, spin-polarised) on 16 vCPUs.", "r²SCAN+D4 relaxation (72 atoms, 4 k-points, 5 steps): 1.8 min on 16 vCPUs (Intel Xeon).", "r²SCAN+D4 single point with band energies, 2 runs (72 atoms, 4 k-points): 1.9 min (bands at 42 k-points) and 3.6 min (bands at 5 k-points) on 16 vCPUs.", "Together these used 2.6 vCPU-hours."]}}